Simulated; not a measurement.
{"formula": "Cu3Cr(PO4)4", "space_group": "Pm", "property": "Bader charges", "method": {"name": "r²SCAN+U (U = 3 eV on Cu and 1 eV on Cr), with Bader's analysis of the density", "program": "our DFT code", "known_error": "In our tests on over 100 crystals, our DFT code's and VASP's mean charges of an element differed by 0.01 e in the median, and by about 0.3 e at most, in perchlorates, where our DFT code's match a calculation with all the electrons."}, "notes": ["Sites are numbered by element in the order of the structure's list, and are given only where an element's atoms differ by 0.05 e or more.", "A Bader charge is not an oxidation state: in a salt it's usually smaller, and in an alloy it also counts how the atoms share the space.", "Our own script averages the atoms' charges, and gives any maximum of the density on a bond between two like atoms of a non-metal or metalloid to those atoms.", "The remaining notes are on the crystal's structure and ground state.", "In our tests on ten oxides and oxychlorides of divalent Cu, the gap in r²SCAN with a U missed measured ones by 0.4 eV on average, and was from 1.0 too narrow to 0.4 too wide.", "r²SCAN+U can choose the wrong magnetic order, or give one to a crystal that really has none."], "values": {"mean_charges_e": {"Cu": 1.39, "Cr": 2.13, "P": 3.87, "O": -1.36}, "charges_of_unlike_sites_e": {"Cu1": 1.41, "Cu2": 1.34, "Cu3": 1.41, "O1": -1.42, "O2": -1.3, "O3": -1.43, "O4": -1.35, "O5": -1.41, "O6": -1.36, "O7": -1.46, "O8": -1.3, "O9": -1.34, "O10": -1.37, "O11": -1.33, "O12": -1.34}, "mean_basin_volumes_Å3": {"Cu": 9.8, "Cr": 7.5, "P": 2.8, "O": 14.6}}, "structure": {"cell": {"a": 4.898, "b": 5.901, "c": 9.844, "beta": 92.28}, "sites": [["Cu", "1a", 0, 0, 0], ["Cu", "1a", 0.2724, 0, 0.4887], ["Cu", "1b", 0.5078, 0.5, 0.886], ["Cr", "1b", 0.8484, 0.5, 0.407], ["P", "1a", 0.4439, 0, 0.8032], ["P", "1a", 0.8268, 0, 0.2889], ["P", "1b", 0.3018, 0.5, 0.5859], ["P", "1b", 0.9694, 0.5, 0.0873], ["O", "1a", 0.1343, 0, 0.3108], ["O", "1a", 0.1366, 0, 0.8289], ["O", "1a", 0.4772, 0, 0.6506], ["O", "1a", 0.7532, 0, 0.1372], ["O", "1b", 0.0316, 0.5, 0.2413], ["O", "1b", 0.2632, 0.5, 0.7383], ["O", "1b", 0.6005, 0.5, 0.5559], ["O", "1b", 0.6579, 0.5, 0.0617], ["O", "2c", 0.1089, 0.2982, 0.0197], ["O", "2c", 0.1272, 0.3086, 0.5132], ["O", "2c", 0.5979, 0.2, 0.8717], ["O", "2c", 0.6956, 0.2124, 0.359]], "relaxed_in": "r²SCAN+U (U = 3 eV on Cu and 1 eV on Cr)", "starting_structure": "a calculated one from the Alexandria database"}, "ground_state": {"method": "r²SCAN+U", "program": "our DFT code", "energy_above_hull_meV_per_atom": 127, "magnetic_order": "ferromagnetic"}, "run_times": {"this_property": ["Our DFT code, r²SCAN+U single point with Bader charges (24 atoms, 128 k-points, spin-polarised): 77 s on 16 vCPUs (AMD EPYC)."]}}